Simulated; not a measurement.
{"formula": "Na3Ca2EuBiSb2", "space_group": "Amm2", "property": "Mössbauer parameters", "of": {"nucleus": "121Sb"}, "method": {"name": "r²SCAN+rVV10", "program": "dft", "known_error": "In our tests its isomer shifts missed 16 measured ones by 0.5 mm/s on average, and its quadrupole couplings missed 83 measured ones of various elements, three of them Sb's, by 10% in the median."}, "notes": ["The parameters are for atoms at rest. Velocities are for the γ ray of 37.13 keV. The coupling is eQVzz, for the ground level's tabulated quadrupole moment Q of −543 mb (Stone, IAEA, INDC(NDS)-0833, 2021).", "The hyperfine field rests on the calculated magnetic order, leaves out its orbital and dipolar parts, and isn't given as a value. At Sb in Pd₂MnSb it was 15% too large (Phys. Rev. C 13, OSTI 7362589).", "The isomer shift is against InSb, from the density at the nucleus by a straight line that is fitted to the measured shifts of 16 sites. In our tests that line put InSb itself at +0.47 mm/s, and not at zero. How well it ranks similar crystals hasn't been tested.", "Spin–orbit coupling is left out, which can move the gradients at and beside Eu, Bi and Sb. In our tests it moved some heavy elements' by next to nothing, and Bi's in Bi₂Se₃ by over half.", "The gradients are those of the magnetic state, whose order, uneven filling of the orbitals or slight distortion can give a site a gradient or an asymmetry that the structure's symmetry forbids.", "The remaining notes are on the crystal's structure and ground state.", "r²SCAN can make the volume of a compound of divalent Eu 5% too small.", "r²SCAN puts europium's filled 4f states too high, so the real gap may be much wider than r²SCAN's.", "The ground state's two gaps alone don't show whether spin–orbit coupling has inverted the bands.", "With spin–orbit coupling a gap in r²SCAN+rVV10 is usually too narrow, unless the bands are inverted, so it needn't be nearer the real one than the gap without.", "r²SCAN+rVV10 can choose the wrong magnetic order, or give one to a crystal that really has none."], "caution": "The crystal's structure or ground state is in some doubt; see the notes after the results.", "structure": {"cell": {"a": 4.738, "b": 14.01, "c": 7.99}, "sites": [["Na", "2a", 0, 0, 0], ["Na", "4d", 0, 0.1226, 0.3678], ["Ca", "4e", 0.5, 0.21, 0.0371], ["Eu", "2b", 0.5, 0, 0.6695], ["Bi", "2b", 0.5, 0, 0.2424], ["Sb", "4d", 0, 0.1689, 0.7472]], "relaxed_in": "r²SCAN+rVV10", "starting_structure": "a calculated one from the Open Quantum Materials Database"}, "values": {"sites": {"Sb": {"isomer_shift_mm_per_s": 1.48, "quadrupole_coupling_mm_per_s": 1.09, "Vzz_1e21_V_per_m2": -2.48, "asymmetry": 0.39, "Vzz_axis": "towards a neighbouring Na", "contact_hyperfine_field_T": null}}}, "ground_state": {"method": "r²SCAN+rVV10", "program": "dft", "energy_above_hull_meV_per_atom": 4, "magnetic_order": "ferromagnetic", "kind_of_order_is_decided_in_this_method": false}, "notes_on_the_results": {"notes": ["At Sb the calculation gives a contact hyperfine field of −6.4 T, counted as positive along the crystal's net spin moment.", "By Löwdin's projections, Sb's valence shell holds 1.59 s and 4.36 p electrons, of which the p orbital along the axis of Vzz holds 1.46 electrons, and the two across it 1.45 each on average. These counts move charge from anions to cations, so they compare only between sites with like neighbours, and to about 0.03 electron. In our tests an imbalance of under 0.2 electron followed the gradient poorly. In a few test crystals an s electron was worth about −19 mm/s of shift, and a p electron +1.", "The remaining notes are on the crystal's structure and ground state.", "The magnetic order is undecided, since the lowest states are too close to rank with confidence.", "The gap depends on the order: in r²SCAN+rVV10 and on the same k-points, another state, with opposed spins and no net moment, has a gap that is 0.11 eV wider."]}, "run_times": {"this_property": ["r²SCAN+rVV10 single point with electric field gradients (9 atoms, 240 k-points, spin-polarised): 56 s on 16 vCPUs (Intel Xeon).", "r²SCAN+rVV10 single point (9 atoms, 240 k-points, spin-polarised): 45 s on 16 vCPUs (Intel Xeon).", "Together these used 27 vCPU-minutes."]}}